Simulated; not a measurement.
{"formula": "MgGaN", "space_group": "P4/nmm", "property": "Seebeck coefficient against doping and temperature", "of": {"carriers": "holes"}, "method": {"name": "Boltzmann equation at a constant relaxation time, on HSE06's bands with spin–orbit coupling, as our own script fitted them to its levels and r²SCAN's", "program": "The DFT code and BoltzTraP2 26.3.1", "known_error": "In our tests on five undoped semimetals at 300 K, it had the wrong sign in two, and missed the measured coefficients by 8 to 79 μV/K, while it gave another, Fe₂VAl, a false gap of about 1 eV. In later tests with the DFT code on ScAs and WSi₂, whose bands overlap by over 1 eV, it had the right signs, and missed their small coefficients by up to 7 μV/K. Our only test on a doped crystal whose bands overlap by over 0.1 eV in r²SCAN was Cu₃SbSe₄, which is really a semiconductor, and there it missed measured coefficients by up to 370 μV/K."}, "notes": ["Each mass is that of one parabolic band with as many holes and the same conductivity or Seebeck coefficient. Those are of the holes alone, and count the undoped crystal's own among them. The Seebeck mass is null where no such band was found.", "While one sign of carrier conducts, the coefficient depends on how the relaxation time changes with energy, and not on its length. The second set of values has scattering in proportion to the density of states, which in doped crystals missed measurements by more, nearly always falling short, and sometimes had the wrong sign. Among undoped semimetals it had the measured sign in CoSi, NbP, NbAs, TaAs and ScAs, but on r²SCAN's bands not in Fe₂VAl.", "Doping only moves the Fermi level in the static crystal's bands, which is crude at 10²¹ per cm³. Phonon drag and polarons are left out, and whether the crystal can be so doped or so heated isn't calculated."], "caution": "Some of these results are doubtful; see the notes after them.", "structure": {"origin_choice": 2, "cell": {"a": 3.176, "c": 7.443}, "sites": [["Mg", "2c", 0.25, 0.25, 0.1271], ["Ga", "2c", 0.25, 0.25, 0.5909], ["N", "2c", 0.25, 0.25, 0.8401]], "relaxed_in": "r²SCAN", "starting_structure": "a guess, made by putting other elements into another crystal's structure, and relaxing or resizing it with learned potentials"}, "values": {"seebeck_coefficient_microvolt_per_K": null}, "ground_state": {"method": "r²SCAN", "program": "dft", "energy_above_hull_meV_per_atom": 70, "magnetic_order": "none"}, "notes_on_the_results": {"notes": ["The interpolation misses further points by about 20 meV, which is more than our check allows. So the figures are only a guide, and aren't counted as this crystal's values.", "The bands are r²SCAN's, corrected by a fit to HSE06's own levels at 64 k-points. Near the edges the fit misses a point that is left out of it by about 14 meV, on average.", "The bands have an overlap of 3.94 eV, against an overlap of 3.57 eV in r²SCAN with spin–orbit coupling. A narrow gap or an overlap can change much with the method, and these results with it.", "Within 0.3 eV of their top, the valence bands have maxima at Γ (one valley).", "BoltzTraP2 interpolated the bands from 822 k-points that symmetry leaves distinct, and misses further points in and around the overlap by about 20 meV.", "If the real crystal has a gap, even HSE06 may leave it too narrow or closed, since the structure was relaxed without one, which can move the bonds that set it.", "The undoped crystal's own electrons and holes change the coefficient by 10 μV/K or more up to 10²¹ per cm³ at 300 K, up to 10²¹ at 600 K and up to 10²¹ at 900 K, and the second set's often at heavier doping and lower temperature too. Those values, of which some even have their sign reversed, hang on the overlap, and on giving electrons and holes the same relaxation time.", "The undoped values hang on the overlap, and the coefficient above all on the assumption that electrons and holes have the same relaxation time.", "The values without an axis are for grains of all orientations side by side. It can conduct under 5% as well along c as it does at best, so the coefficient there is of little use, and a few carriers of the other sign can set it.", "No doping that was calculated gives the coefficient the carriers' own sign, so they have no power factor."]}, "run_times": {"this_property": ["r²SCAN+SOC single point with band energies, 11 runs (6 atoms, 648 k-points): from 7 s (bands at 5 k-points) to 13 s (bands at 129 k-points) on 16 vCPUs (AMD EPYC), summing to 1.9 min.", "Gaussian-process model of a hybrid's correction to the bands, 4 runs: 1 to 2 s each on 4 vCPUs (AMD EPYC), summing to 5 s.", "HSE06+SOC single point with band energies, 3 runs (6 atoms, 147 k-points, light settings): from 34 s to 38 s (both of those: bands at 13 k-points) on 16 vCPUs (AMD EPYC), summing to 1.8 min.", "BoltzTraP2, band interpolation and Boltzmann transport (6 atoms, 9 bands, 822 irreducible k-points): 43 s on 4 vCPUs (AMD EPYC).", "BoltzTraP2, band interpolation and search for valleys (6 atoms, 9 bands, 822 irreducible k-points): 33 s on 4 vCPUs (AMD EPYC).", "Together these used 64 vCPU-minutes."]}}